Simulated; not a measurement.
{"formula": "LaHgO2Br", "space_group": "P2_1/m", "property": "refractive index and optical absorption", "method": {"name": "r²SCAN by independent particles, moved to HSE06's gap, without excitons, local fields, phonons or spin–orbit coupling", "program": "dft", "known_error": "In our tests on 54 crystals with direct gaps over 1.2 eV, it missed the refractive index measured below the gap by 3% on average, while Abbe numbers were about a quarter too high, and absorption near the edge was often only half the measured."}, "notes": ["If p, d or f levels of Hg form a band edge, spin–orbit coupling mixes them, which can brighten a weak or forbidden transition, though not one that parity forbids, and can shrink the spread between polarisations. r²SCAN misplaces the f levels of La, so the transitions from or to them are unreliable.", "The onsets share the error of HSE06's gap. In our tests on 150 semiconductors to which it gave 1 to 4 eV, HSE06 missed the measured gap by 0.3 eV on average, and was up to about 1 eV too narrow in ionic ones.", "The remaining notes are on the crystal's structure and ground state.", "The gap in r²SCAN is typically 20 to 30% too narrow, by our tests."], "caution": "Some of these results are doubtful; see the notes after them.", "structure": {"cell": {"a": 6.765, "b": 3.847, "c": 7.946, "beta": 98.17}, "sites": [["La", "2e", 0.1278, 0.25, 0.2071], ["Hg", "2e", 0.3766, 0.25, 0.8456], ["O", "2e", 0.0872, 0.25, 0.8875], ["O", "2e", 0.6718, 0.25, 0.8431], ["Br", "2e", 0.7641, 0.25, 0.455]], "relaxed_in": "r²SCAN", "starting_structure": "a calculated one from the Alexandria database"}, "values": {"refractive_index_at_long_wavelengths": 2.1, "electronic_permittivity": 4.4, "refractive_index_at_589_nm": 2.16, "refractive_index_at_589_nm_by_polarisation": {"along b": 2.11, "nearly perpendicular to the ab plane": 2.13, "at 5° from a": 2.22}, "birefringence_at_long_wavelengths": 0.094, "birefringence_at_589_nm": 0.106, "abbe_number": 26, "onset_of_direct_absorption_at_1_per_μm_eV": 4.13, "onset_above_band_gap_eV": 0.26, "onset_of_direct_absorption_at_10_per_μm_eV": 5.02, "direct_absorption_at_589_nm_per_μm": 0, "efficiency_of_an_ideal_solar_cell_0.5_μm_thick_by_direct_absorption_percent": 0.0}, "ground_state": {"method": "r²SCAN", "program": "dft", "energy_above_hull_meV_per_atom": 20, "magnetic_order": "none"}, "notes_on_the_results": {"notes": ["Every transition is moved up by 0.82 eV, which makes the least direct gap 3.87 eV, as in HSE06. That is also its band gap.", "The transition across r²SCAN's least direct gap, at Γ, is weak: its Kane energy 2|p|²/m is 0.29 eV, as a mean over polarisations. The first transition at that point whose mean Kane energy is 1 eV or more lies 1.60 eV higher.", "Some polarisation reaches 1 per μm at 4.01 eV, and at 4.15 eV all of them do, a spread of 0.14 eV. The first polarisation lies along b and the last at 28° from c, 90° apart.", "Up to 11 eV, the mean ε₂, smoothed by 0.1 eV, has a peak of 6.7 at 7.6 eV.", "Spin–orbit coupling, which is left out, narrows the least direct gap by 0.11 eV, and may move the onsets by as much."]}, "run_times": {"this_property": ["HSE06 single point with band energies (10 atoms, 50 k-points, bands at 8 k-points): 38 s on 16 vCPUs (Intel Xeon).", "r²SCAN single point with independent-particle optics (10 atoms, 80 k-points, 114 bands, k·p interpolation between the k-points): 95 s on 4 vCPUs (Intel Xeon).", "r²SCAN single point with independent-particle optics (10 atoms, 80 k-points, 1 k-point for the optics, 43 empty bands): 28 s on 4 vCPUs (Intel Xeon).", "Together these used 18 vCPU-minutes."]}}